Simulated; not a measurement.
{"formula": "MoPd6Pt", "space_group": "Amm2", "property": "electric field gradients and quadrupole couplings", "method": {"name": "r²SCAN", "program": "our DFT code", "known_error": "These runs use our DFT code's usual PAW data, as the ground state did."}, "notes": ["The gradients are for atoms at rest. Vzz is the tensor's principal value of largest size. A coupling is the size of eQVzz/h, for the isotope's tabulated quadrupole moment Q (Stone, IAEA, INDC(NDS)-0833, 2021). A site's number counts its element's sites in the structure's order.", "Spin–orbit coupling is left out, which can move the gradients at and beside Pt. In our tests it moved some heavy elements' by next to nothing, and Bi's in Bi₂Se₃ by over half.", "We haven't compared a gradient at Pt with measurement, so the known error doesn't cover it.", "The gradients are those of the magnetic state, whose order, uneven filling of the orbitals or slight distortion can give a site a gradient or an asymmetry that the structure's symmetry forbids. Where it makes a site's atoms differ, the largest is given. An NQR line leaves out the hyperfine field of that order, which would split it."], "caution": "Some of these results are doubtful; see the notes after them.", "values": {"sites": {"Mo": {"Vzz_1e21_V_per_m2": -4.42, "asymmetry": 0.37, "isotope": "95Mo", "quadrupole_coupling_size_MHz": 2.35, "highest_NQR_line_MHz": 0.688}, "Pd1": {"Vzz_1e21_V_per_m2": 9.16, "asymmetry": 0.17, "isotope": "105Pd", "quadrupole_coupling_size_MHz": 146, "highest_NQR_line_MHz": 43.6}, "Pd2": {"Vzz_1e21_V_per_m2": -0.92, "asymmetry": 0.69, "isotope": "105Pd", "quadrupole_coupling_size_MHz": 14.7, "highest_NQR_line_MHz": 4.09}, "Pd3": {"Vzz_1e21_V_per_m2": 7.8, "asymmetry": 0.15, "isotope": "105Pd", "quadrupole_coupling_size_MHz": 125, "highest_NQR_line_MHz": 37.2}, "Pd4": {"Vzz_1e21_V_per_m2": 5.2, "asymmetry": 0.8, "isotope": "105Pd", "quadrupole_coupling_size_MHz": 83.0, "highest_NQR_line_MHz": 22.7}, "Pt": {"Vzz_1e21_V_per_m2": 8.28, "asymmetry": 0.75, "Vzz_axis": "along a"}}}, "structure": {"cell": {"a": 4.479, "b": 5.528, "c": 9.651}, "sites": [["Mo", "2a", 0, 0, 0], ["Pd", "2a", 0, 0, 0.4986], ["Pd", "2b", 0.5, 0, 0.3363], ["Pd", "4d", 0, 0.2493, 0.2486], ["Pd", "4e", 0.5, 0.2471, 0.0858], ["Pt", "2b", 0.5, 0, 0.8418]], "relaxed_in": "r²SCAN", "starting_structure": "a calculated one from the Alexandria database"}, "ground_state": {"method": "r²SCAN", "program": "our DFT code", "energy_above_hull_meV_per_atom": 74, "magnetic_order": "ferromagnetic", "kind_of_order_is_decided_in_this_method": false}, "notes_on_the_results": {"notes": ["By Löwdin's projections in our DFT code, Pt's d orbitals hold 8.92 electrons, and dxy + dx²−y² − (dxz + dyz)/2 − dz² is +0.13, with z along the axis of Vzz. These counts move charge from anions to cations, so they compare only between sites with like neighbours, and to about 0.03 electron. A positive imbalance makes Vzz more positive, but uneven p orbitals, which aren't counted, often outweigh it.", "The gradient at Pd1, Pd2, Pd3, Pd4 and Pt is what is left of large parts that cancel. In our repeats of gradients over 0.3 × 10²¹ V/m² that passed our other checks, our DFT code's and VASP's sizes differed by over a quarter at 3 of 36 sites of Pd.", "At Mo, Pd1, Pd2, Pd3 and Pd4, a coarser mesh of k-points may change the gradient by up to a quarter, or by 0.04 × 10²¹ V/m² where it is small.", "Where the asymmetry is near 1, Vzz's sign and axis say little.", "The remaining notes are on the crystal's structure and ground state.", "The magnetic order is undecided, since the lowest states are too close to rank with confidence. DFT often gives a metal weak moments that the real one lacks, so this one's may not be real."]}, "run_times": {"this_property": ["Our DFT code, r²SCAN single point with electric field gradients (8 atoms, 3,120 k-points, spin-polarised): 4.0 min on 16 vCPUs (Intel Xeon).", "Our DFT code, r²SCAN single point with electric field gradients on a coarser k-mesh as a check (8 atoms, 1,536 k-points, spin-polarised): 1.7 min on 16 vCPUs (Intel Xeon).", "Our DFT code, r²SCAN single point (8 atoms, 768 k-points, spin-polarised): 2.0 min on 16 vCPUs (Intel Xeon).", "Together these used 2.1 vCPU-hours."]}}